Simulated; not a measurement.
{"formula": "La2PdSn2", "space_group": "C2/m", "property": "Bader charges", "method": {"name": "r²SCAN, with Bader's analysis of the density", "program": "our DFT code", "known_error": "In our tests on over 100 crystals, our DFT code's and VASP's mean charges of an element differed by 0.01 e in the median, and by about 0.3 e at most, in perchlorates, where our DFT code's match a calculation with all the electrons."}, "notes": ["Sites are numbered by element in the order of the structure's list, and are given only where an element's atoms differ by 0.05 e or more.", "A Bader charge is not an oxidation state: in a salt it's usually smaller, and in an alloy it also counts how the atoms share the space.", "Our own script averages the atoms' charges, and gives any maximum of the density on a bond between two like atoms of a non-metal or metalloid to those atoms.", "Electrons between the atoms, as in an electride, count as an atom's unless the density has a maximum there.", "The values leave out spin–orbit coupling."], "values": {"mean_charges_e": {"La": 1.48, "Pd": -1.03, "Sn": -0.97}, "charges_of_unlike_sites_e": {"La1": 1.53, "La2": 1.43, "Sn1": -0.75, "Sn2": -1.18}, "mean_basin_volumes_Å3": {"La": 24.9, "Pd": 26.1, "Sn": 33.5}}, "structure": {"cell": {"a": 11.697, "b": 4.606, "c": 12.103, "beta": 118.73}, "sites": [["La", "4i", 0.0552, 0, 0.354], ["La", "4i", 0.1922, 0, 0.1099], ["Pd", "4i", 0.2659, 0, 0.6887], ["Sn", "4i", 0.3661, 0, 0.4104], ["Sn", "4i", 0.4809, 0, 0.1161]], "relaxed_in": "r²SCAN", "starting_structure": "a calculated one from the Open Quantum Materials Database"}, "ground_state": {"method": "r²SCAN", "program": "our DFT code", "energy_above_hull_meV_per_atom": 20, "magnetic_order": "none"}, "run_times": {"this_property": ["Our DFT code, r²SCAN single point with Bader charges (10 atoms, 384 k-points): 20 s on 16 vCPUs (Intel Xeon)."]}}